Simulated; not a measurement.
{"subject": "Segregation of Al in place of Sc to the Σ5 (210)[001] symmetric tilt boundary of Al3Sc (L12)", "series": ["Guests in place of Sc at the Σ5 (210)[001] symmetric tilt boundary of Al3Sc (L12), in which the guest changes", "Al in place of Sc at the grain boundaries of Al3Sc (L12), in which the boundary changes"], "method": "Plane-wave PAW r²SCAN, at a cutoff of 330 eV, with no spin–orbit coupling, zero-point energy or entropy. The periodic cell has 168 sites and one guest for every 1.12 nm² of the boundary, 9.1 Å from its images. Its size is fixed, and its second boundary, whose atoms are held, is 13.2 Å away. The learned potential PET-MAD proposed forms at the boundary from 23 starts. r²SCAN relaxed 5 of those forms, mostly the likeliest to be lowest. The perfect crystal, in a cell of 108 sites, was searched likewise. A guest beside a vacancy wasn't tried, and a large one may lie lower there. Relaxations ran to 0.015 eV/Å, looser than the program's default, on 3 k-points with a Gaussian smearing of 0.25 eV. Each energy is a single point on 18 k-points, at a smearing of 0.15 eV, with a search for lower electronic states, extrapolated to no smearing. In those the program solves a few k-points and interpolates to the rest, which isn't its default, and the search's trials take a coarser mesh. The other cells' meshes are about as dense. The other methods are such single points on r²SCAN's lowest structures, scaled to their own volume of Al3Sc: PBEsol (300 eV, lengths × 0.9961) and RPBE (300 eV, lengths × 1.0128). Neighbours are an element's atoms up to 1.25 times as far as its nearest. A Bader charge is left out where the program warned that the basins are ill-defined. A segregation energy is a form's energy less that of the guest's lowest form in the perfect crystal, so a negative one means that the boundary binds it. Whether the guest would dissolve or precipitate isn't tested.", "known_errors": "In our tests on 6 cases in conducting compounds, twice the area moved the lowest segregation energy by 0.03 eV on average (3% of the mean size, and at most 0.05 eV), and the change in the work of separation by 0.02 eV on average (2% of the mean size, and at most 0.03 eV). Harder searches on other potentials found a form over 0.05 eV lower, in the bulk or at the boundary, in 1 of 20 random cases, and on the faces in 1 of 20. The wider cells were of NiAl, RuAl and TiN, the searches were in those, ZrN and TaN, and neither had a silicide or an antisite.", "lab_check": "Too few measurements could be compared to pass or fail our segregation energies in conducting compounds. Against the only one, a loosely measured free energy in NiAl, r²SCAN bound the guest too strongly, by 438% of the measured size.", "clean_boundary": {"method": "r²SCAN", "crystal": "L12", "sigma": 5, "disorientation_deg": 36.87, "energy_J_m2": 0.9, "excess_volume_A": 0.41, "work_of_separation_J_m2": 2.28, "roomiest_hole_radius_A": 2.34, "roomiest_hole_radius_in_the_bulk_A": 2.04, "repeat_in_coincidence_cells": 1, "found_by": "A search of 1,721 trials on interatomic potentials, ranked by the learned PET-MAD, varied the grains' slide, the boundary's number of atoms and its repeat, at the crystal's composition. r²SCAN relaxed the lowest candidates, and this is the lowest of those that ended soundly, or the simplest that ties with it. Another form lies within 3% of its energy."}, "in_the_perfect_crystal": [{"form": "in place of Sc", "r²SCAN": {"site_without_the_guest": {"neighbours": "12 Al at a mean 2.89 Å", "Voronoi_volume_A3": 17.1}, "guest_to_neighbours_A": {"Al": [2.84, 2.84, 2.84, 2.84, 2.84, 2.84, 2.84, 2.84, 2.84, 2.84, 2.84, 2.85]}, "guest_Voronoi_volume_A3": 16.2, "largest_move_of_the_host_A": 0.05, "guest_Bader_charge_e": 0.2}}], "at_the_boundary": [{"form": "off its site, 1.3 Å from the plane, with one Sc site (the tightest) left empty 1.8 Å away", "such_places_per_nm2": 5.36, "r²SCAN": {"site_without_the_guest": {"neighbours": "11 Al at a mean 2.89 Å", "Voronoi_volume_A3": 18.4}, "guest_off_that_site_A": 1.79, "guest_to_neighbours_A": {"Al": [2.61, 2.61, 2.64, 2.64, 2.69, 2.69, 3.21], "Sc": [2.88, 2.89]}, "guest_Voronoi_volume_A3": 17.9, "largest_move_of_the_host_A": 0.13, "segregation_energy_eV": -0.44}}, {"form": "in place of Sc, 0.9 Å from the plane (the roomiest site)", "such_places_per_nm2": 5.36, "r²SCAN": {"site_without_the_guest": {"neighbours": "13 Al at a mean 3.08 Å and 7 Sc at a mean 4.34 Å", "Voronoi_volume_A3": 20.7}, "guest_to_neighbours_A": {"Al": [2.83, 2.83, 2.89, 2.89, 2.9, 2.92, 2.92, 3.04, 3.04, 3.13, 3.33], "Sc": [3.81, 4.14, 4.14, 4.27, 4.39, 4.6]}, "guest_Voronoi_volume_A3": 19.8, "largest_move_of_the_host_A": 0.16, "segregation_energy_eV": -0.19}}], "lowest_form": {"segregation_energy_eV": {"r²SCAN": -0.44, "PBEsol": -0.37, "RPBE": -0.34}, "agreement": "The methods agree on the sign. In r²SCAN, PBEsol and RPBE the boundary binds the guest. They span 0.10 eV, or 23% of the largest."}, "cohesion": {"method": "The cell is parted at the weakest cut that was found for the clean boundary (others may be as weak) by 13 Å of vacuum, with a dipole correction, and relaxed. The change in the work of separation is the guest's energy on the faces less that in its lowest form at the boundary (Rice and Wang's measure), so a positive one strengthens it and a negative one embrittles it. This is ideal brittle parting, with no plasticity, and it matters only as far as the guest gathers there. r²SCAN relaxed 3 of the potential's forms on the faces.", "lab_check": "Too few measurements could be compared to pass or fail our changes to cohesion in conducting compounds. r²SCAN had the right sign for 0 of 2 guests that mechanical tests find to strengthen NiAl's boundaries, or for 2 of 2 with the guest left where the cut finds it. No other compound was checked.", "with_the_guest_in_its_lowest_form_on_or_just_under_either_face": {"form": "in place of Sc, 0.8 Å beneath the outermost plane of a face that ends in Al, though open to the vacuum", "r²SCAN": {"site_without_the_guest": {"neighbours": "8 Al at a mean 2.91 Å"}, "guest_to_neighbours_A": {"Al": [2.78, 2.78, 2.78, 2.87, 2.88, 2.89, 2.9, 2.95]}, "largest_move_of_the_host_A": 0.14, "guest_Bader_charge_e": 0.08, "change_in_work_function_eV": 0.09, "segregation_energy_eV": -0.85}, "change_in_work_of_separation_eV_per_guest": {"r²SCAN": -0.41, "PBEsol": -0.47, "RPBE": -0.36}, "at_this_coverage": {"r²SCAN": {"J_m2": -0.06, "percent_of_the_clean_work": -2.6}}, "agreement": "The methods agree on the sign. In r²SCAN, PBEsol and RPBE it lowers the work of separation of the boundary. They span 0.11 eV, or 23% of the largest."}, "with_the_guest_left_where_that_cut_finds_it": {"form": "0.4 Å beneath the outermost plane of a face that ends in Al, though open to the vacuum, with one Sc site left empty 2.4 Å away", "r²SCAN": {"site_without_the_guest": {"neighbours": "11 Al at a mean 2.88 Å", "Voronoi_volume_A3": 18.4}, "guest_off_that_site_A": 2.41, "guest_to_neighbours_A": {"Al": [2.67, 2.67, 2.67, 2.68], "Sc": [2.95]}, "largest_move_of_the_host_A": 0.15, "guest_Bader_charge_e": -0.27, "change_in_work_function_eV": 0.1, "segregation_energy_eV": -0.55}, "change_in_work_of_separation_eV_per_guest": {"r²SCAN": -0.1, "PBEsol": -0.06, "RPBE": -0.11}, "at_this_coverage": {"r²SCAN": {"J_m2": -0.01, "percent_of_the_clean_work": -0.6}}, "agreement": "The methods agree on the sign. In r²SCAN, PBEsol and RPBE it lowers the work of this parting, which isn't the easiest. They span 0.05 eV, or 45% of the largest."}}, "structure": {"about": "The lowest form at the boundary, relaxed in r²SCAN, in Å, from the guest outwards. The boundary is normal to z.", "cell": [[12.26, 0.0, 0.0], [0.0, 9.138, 0.0], [0.0, 0.0, 26.415]], "atoms": "Al 0.00 0.00 0.00; Al 2.09 -1.23 -0.96; Al -2.10 -1.23 -0.96; Al -2.04 1.66 -0.01; Al 2.04 1.67 -0.01; Al 2.16 -0.39 1.55; Al -2.16 -0.39 1.55; Sc 0.00 1.87 2.19; Sc 0.00 -2.86 0.40; Al 0.00 -2.00 -2.51; Al 0.00 -1.11 3.17; Al 0.00 3.38 -0.68; Al 2.00 -0.21 -3.46; Al -2.00 -0.21 -3.46; Al -1.99 2.46 -2.57; Al 2.00 2.46 -2.57; Al -2.06 -2.88 2.56; Al 2.06 -2.88 2.56; Sc 4.12 0.67 -1.66; Sc -4.12 0.67 -1.66; Al 0.00 1.57 -4.32; Al 2.02 -3.90 -1.56; Al -2.02 -3.90 -1.56; Al -2.04 0.70 4.17; Al 2.05 0.70 4.17; Al 2.01 4.12 1.10; Al -2.02 4.12 1.10; Sc -4.09 1.84 2.18; Sc 4.09 1.84 2.18; Sc 4.08 -2.85 0.42; Sc -4.09 -2.85 0.42; Al -4.11 -2.09 -2.53; Al 4.11 -2.09 -2.53; Al -2.05 3.37 3.58; Al 2.05 3.37 3.58; Al 4.11 -1.13 3.26; Al -4.11 -1.13 3.26; Al 4.09 3.42 -0.63; Al -4.09 3.43 -0.63; Sc 0.00 -1.16 -5.30; Sc 0.00 4.33 -3.44; Al -2.03 -2.97 -4.34; Al 2.04 -2.97 -4.34; Al 0.00 2.50 5.15; Sc 0.00 -3.87 4.26; Al -2.04 -2.05 5.18; Al 2.04 -2.05 5.18; Sc 0.00 -0.24 6.04; Al -4.08 1.59 -4.39; Al 4.08 1.59 -4.39; Al 6.13 -1.25 -0.93; Al 6.13 -0.39 1.52; Al 6.13 1.70 0.05; Al -2.03 0.68 -6.23; Al 2.03 0.68 -6.23; Al -2.03 3.41 -5.28; Al 2.03 3.41 -5.28; Sc -4.09 -1.15 -5.29; Sc 4.09 -1.15 -5.29; Sc -4.07 4.32 -3.43; Sc 4.07 4.32 -3.43; Al -4.09 2.50 5.15; Al 4.09 2.50 5.15; Al -6.13 -0.23 -3.51; Sc -4.09 -3.87 4.29; Sc 4.09 -3.87 4.29; Al -6.13 2.51 -2.58; Al -6.13 -2.87 2.56; Al 0.00 -3.90 -6.18; Sc -4.08 -0.24 6.06; Sc 4.09 -0.23 6.06; Al -2.04 1.60 6.96; Al 2.04 1.60 6.96; Al 6.13 -3.92 -1.56; Al -6.13 0.70 4.18; Al 6.13 4.16 1.10; Sc 0.00 2.52 -7.15; Al 0.00 -2.96 7.01; Al -2.04 -2.08 -7.08; Al 2.05 -2.08 -7.08; Al -2.04 4.37 6.13; Al 2.04 4.37 6.13; Al -6.13 3.37 3.57; Al 0.00 -0.21 -8.06; Al -6.13 -2.99 -4.34; Al -2.04 -1.14 7.91; Al 2.04 -1.14 7.91; Al -6.13 -2.05 5.20; Al -4.08 -3.90 -6.19; Al 4.08 -3.90 -6.19; Sc 4.08 2.51 -7.14; Sc -4.08 2.51 -7.14; Sc 0.00 3.43 7.92; Al 4.08 -2.96 7.02; Al -4.08 -2.96 7.02; Al -6.13 0.69 -6.24; Al 6.13 3.42 -5.29; Al 0.00 0.69 8.81; Al -4.08 -0.21 -8.06; Al 4.09 -0.21 -8.06; Al 2.04 4.33 -8.01; Al -2.04 4.33 -8.01; Al -2.04 1.59 -9.03; Al 2.05 1.59 -9.03; Sc 0.00 -2.98 -8.92; Al -6.13 1.60 6.96; Sc -4.09 3.43 7.92; Sc 4.09 3.43 7.92; Al -6.13 -2.08 -7.08; Al -6.13 4.36 6.13; Al -4.09 0.69 8.82; Al 4.09 0.69 8.82; Al -2.04 -3.88 8.87; Al 2.04 -3.88 8.87; Al -2.04 -1.08 -9.64; Al 2.05 -1.08 -9.64; Sc 0.00 -2.04 9.77; Al -6.13 -1.14 7.92; Al -2.04 2.50 9.71; Al 2.04 2.50 9.71; Sc -4.09 -2.98 -8.92; Sc 4.09 -2.98 -8.92; Al 0.00 3.40 -9.96; Sc -4.09 -2.04 9.78; Sc 4.09 -2.04 9.78; Al 2.04 -0.23 10.64; Al -2.04 -0.23 10.64; Al 6.13 4.33 -8.00; Al -6.13 1.59 -9.03; Sc 0.00 0.47 -11.02; Al -4.09 3.40 -9.96; Al 4.09 3.40 -9.96; Al -6.13 -3.88 8.88; Al -6.13 -1.08 -9.64; Al -2.04 -3.99 -10.63; Al 2.04 -3.99 -10.63; Al 0.00 4.36 10.69; Sc 0.00 1.59 11.55; Al -6.13 2.50 9.71; Sc -4.09 0.47 -11.02; Sc 4.09 0.47 -11.02; Al -2.04 2.67 -11.68; Al 2.04 2.67 -11.68; Al 2.04 -2.97 11.66; Al -2.04 -2.97 11.66; Al -4.08 4.36 10.69; Al 4.09 4.36 10.70; Al 6.13 -0.23 10.64; Sc -4.08 1.59 11.55; Sc 4.09 1.59 11.55; Al -2.04 -1.90 -12.11; Al 2.04 -1.90 -12.11; Al 0.00 -1.17 12.60; Al -6.13 -3.99 -10.63; Al -2.04 3.49 12.27; Al 2.04 3.49 12.27; Al -4.09 -1.17 12.60; Al 4.09 -1.17 12.60; Al -2.04 0.58 -13.15; Al 2.04 0.58 -13.15; Sc 0.00 -4.09 -12.76; Al -6.13 2.67 -11.68; Al 6.13 -2.97 11.66; Al -6.13 -1.90 -12.11; Sc -4.09 -4.09 -12.76; Sc 4.09 -4.09 -12.76; Al -6.13 3.49 12.27; Al -6.13 0.58 -13.15"}, "run_times": ["relaxations with the learned potential PET-MAD, which propose the guest's sites, 3 runs (108 to 168 atoms): 78 to 267 s each on 16 vCPUs (AMD EPYC).", "r²SCAN relaxation, 14 runs (108 to 168 atoms): 29 to 237 s each on 8 vCPUs (AMD EPYC).", "r²SCAN single point, with a search for lower electronic states, in the DFT code, 2 runs (108 atoms): 187 to 216 s each on 8 vCPUs (AMD EPYC).", "PBEsol stresses of the perfect crystal, for its lattice, in the DFT code (4 atoms): 5 s on 16 vCPUs (AMD EPYC).", "PBEsol single point, with a search for lower electronic states, in the DFT code, 2 runs (108 atoms): 84 to 87 s each on 8 vCPUs (AMD EPYC).", "RPBE stresses of the perfect crystal, for its lattice, in the DFT code (4 atoms): 5 s on 16 vCPUs (AMD EPYC).", "RPBE single point, with a search for lower electronic states, in the DFT code, 2 runs (108 atoms): 90 to 97 s each on 8 vCPUs (AMD EPYC).", "r²SCAN single point, with a search for lower electronic states, in the DFT code, 5 runs (168 atoms): 23 to 35 s each on one H200.", "PBEsol single point, with a search for lower electronic states, in the DFT code, 4 runs (168 atoms): 16 to 20 s each on one H200.", "RPBE single point, with a search for lower electronic states, in the DFT code, 3 runs (168 atoms): 19 to 25 s each on one H100.", "r²SCAN single point, with a search for lower electronic states, in the DFT code (168 atoms): 38 s on one H100.", "RPBE single point, with a search for lower electronic states, in the DFT code, 2 runs (168 atoms): 21 to 22 s each on one H200.", "PBEsol single point, with a search for lower electronic states, in the DFT code (168 atoms): 26 s on one H100."]}